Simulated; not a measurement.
{"series": "Si on Sb's site in different crystals", "what_changes": "the host, in order of its band gap", "about": "These values are gathered from the members' own records, and the series may have further members that aren't given here. A pair of members is compared in the methods that have both. The methods disagree on it if two put it in opposite orders, each by more than any stated margin, and it's otherwise too close to tell if one is within that margin. Signs are counted likewise. A percentage is null where the mean size is within the margin. Agreement between methods doesn't show that they're right.", "quantities": [{"quantity": "the donor level, at which it stops being positive, in eV below the conduction-band bottom", "methods_and_checks": ["Each member is one guest atom in a supercell at one k-point, corrected for the cell's size, and usually by a larger cell in r²SCAN, which in narrow gaps has four. With VASP its structures were searched for in PBEsol and relaxed in r²SCAN, with rVV10 where that is named. The hybrids HSE06 and DD-RSH-CAM, in our DFT code, start mainly from those and from each other's, and r²SCAN's levels are set against HSE06's band edges, so the three aren't independent. Spin–orbit coupling is left out. Where an element has several sites, members may be on different ones. A value that isn't settled is left out, and the members' own records have further doubts. On 104 measured levels r²SCAN was 14% of the gap off on average, which passed our mark. It missed on 3d metals on a site and in Ge. On 105 measured levels HSE06 was 13% of the gap off on average, which passed our mark. It missed on 3d metals on a site, on interstitials and in Ge. On 98 measured levels DD-RSH-CAM was 16% of the gap off on average, which passed our mark. It missed on 3d metals on a site, on interstitials, in Ge, on single acceptors, on interstitial hydrogen and on 3d metals. The tests of the method as it's run here weren't blind: the calculation, and our rules for which values count, were refined after results on those cases had been seen, though nothing was fitted to them. In earlier blind tests against measurement, all three passed our mark on hydrogen and missed it on single donors, and r²SCAN passed it on 3d metals and missed it on single acceptors. A level in the gap is never negative, so the tally of signs says nothing here."], "members": [{"member": "InSb (F-43m)", "note": "None was found in each method."}, {"member": "Sb2Te3 (R-3m)", "note": "None was found in each method."}, {"member": "BiSbTe3 (P2/m)", "note": "It is (+1/−1) in each method.", "r²SCAN+rVV10": 0.5, "HSE06": 0.45, "DD-RSH-CAM": 0.46}, {"member": "GaSb (F-43m)", "note": "None was found in each method."}, {"member": "GaAlSb2 (P-4m2)", "note": "None was found in each method."}, {"member": "Al2SbAs (P-4m2)", "note": "None was found in each method."}, {"member": "Sb2Se3 (Pnma)", "note": "It is (+1/−1) in each method.", "r²SCAN+rVV10": 0.43, "HSE06": 0.39, "DD-RSH-CAM": 0.38}, {"member": "Al4Sb3As (P-43m)", "note": "None was found in each method."}, {"member": "Al8SbAs7 (F-43m)", "note": "None was found in r²SCAN and HSE06. None is counted, though there may be one, in DD-RSH-CAM."}, {"member": "AlSb (F-43m)", "note": "None was found in each method."}, {"member": "Sb2S3 (Pnma)", "note": "It is (+1/−1) in each method.", "r²SCAN+rVV10": 0.43, "HSE06": 0.4, "DD-RSH-CAM": 0.39}], "agreement": {"margin": 0.05, "all methods": {"on_each_member's_sign": {"agree": 3, "disagree": 0}, "on_each_pair's_order": {"agree": 1, "disagree": 0, "too_close_to_tell": 2}}, "HSE06 against r²SCAN+rVV10": {"on_each_member's_sign": {"agree": 3, "disagree": 0}, "on_each_pair's_order": {"agree": 1, "disagree": 0, "too_close_to_tell": 2}, "mean_difference": -0.04, "mean_absolute_difference_as_percent_of_the_mean_size": 8.8, "mean_absolute_difference_in_changes_between_members_as_percent_of_their_mean_size": null}, "DD-RSH-CAM against r²SCAN+rVV10": {"on_each_member's_sign": {"agree": 3, "disagree": 0}, "on_each_pair's_order": {"agree": 2, "disagree": 0, "too_close_to_tell": 1}, "mean_difference": -0.0433, "mean_absolute_difference_as_percent_of_the_mean_size": 9.6, "mean_absolute_difference_in_changes_between_members_as_percent_of_their_mean_size": null}}}, {"quantity": "the acceptor level, at which it turns negative, in eV above the valence-band top", "methods_and_checks": ["Each member is one guest atom in a supercell at one k-point, corrected for the cell's size, and usually by a larger cell in r²SCAN, which in narrow gaps has four. With VASP its structures were searched for in PBEsol and relaxed in r²SCAN, with rVV10 where that is named. The hybrids HSE06 and DD-RSH-CAM, in our DFT code, start mainly from those and from each other's, and r²SCAN's levels are set against HSE06's band edges, so the three aren't independent. Spin–orbit coupling is left out. Where an element has several sites, members may be on different ones. A value that isn't settled is left out, and the members' own records have further doubts. On 104 measured levels r²SCAN was 14% of the gap off on average, which passed our mark. It missed on 3d metals on a site and in Ge. On 105 measured levels HSE06 was 13% of the gap off on average, which passed our mark. It missed on 3d metals on a site, on interstitials and in Ge. On 98 measured levels DD-RSH-CAM was 16% of the gap off on average, which passed our mark. It missed on 3d metals on a site, on interstitials, in Ge, on single acceptors, on interstitial hydrogen and on 3d metals. The tests of the method as it's run here weren't blind: the calculation, and our rules for which values count, were refined after results on those cases had been seen, though nothing was fitted to them. In earlier blind tests against measurement, all three passed our mark on hydrogen and missed it on single donors, and r²SCAN passed it on 3d metals and missed it on single acceptors. A level in the gap is never negative, so the tally of signs says nothing here."], "members": [{"member": "InSb (F-43m)", "note": "A hydrogen-like model gives it in each method.", "r²SCAN+rVV10": 0.02, "HSE06": 0.02, "DD-RSH-CAM": 0.02}, {"member": "Sb2Te3 (R-3m)", "note": "A hydrogen-like model gives it in each method.", "r²SCAN+rVV10": 0.0, "HSE06": 0.0, "DD-RSH-CAM": 0.0}, {"member": "BiSbTe3 (P2/m)", "note": "It is (+1/−1) in each method.", "r²SCAN+rVV10": 0.1, "HSE06": 0.18, "DD-RSH-CAM": 0.01}, {"member": "GaSb (F-43m)", "note": "A hydrogen-like model gives it in each method.", "r²SCAN+rVV10": 0.02, "HSE06": 0.02, "DD-RSH-CAM": 0.02}, {"member": "GaAlSb2 (P-4m2)", "note": "A hydrogen-like model gives it in each method.", "r²SCAN+rVV10": 0.02, "HSE06": 0.02, "DD-RSH-CAM": 0.02}, {"member": "Al2SbAs (P-4m2)", "note": "It is probably shallower than is given in r²SCAN+rVV10. A spread carrier makes it less sure in HSE06 and DD-RSH-CAM.", "r²SCAN+rVV10": 0.11, "HSE06": 0.23, "DD-RSH-CAM": 0.3}, {"member": "Sb2Se3 (Pnma)", "note": "It is (+1/−1) in each method.", "r²SCAN+rVV10": 0.98, "HSE06": 1.06, "DD-RSH-CAM": 0.99}, {"member": "Al4Sb3As (P-43m)", "note": "It is probably shallower than is given in r²SCAN+rVV10. A spread carrier makes it less sure in HSE06 and DD-RSH-CAM.", "r²SCAN+rVV10": 0.1, "HSE06": 0.19, "DD-RSH-CAM": 0.25}, {"member": "Al8SbAs7 (F-43m)", "note": "It is probably shallower than is given in r²SCAN. A spread carrier makes it less sure in HSE06 and DD-RSH-CAM.", "r²SCAN": 0.18, "HSE06": 0.28, "DD-RSH-CAM": 0.37}, {"member": "AlSb (F-43m)", "note": "A hydrogen-like model gives it in each method.", "r²SCAN+rVV10": 0.06, "HSE06": 0.06, "DD-RSH-CAM": 0.06}, {"member": "Sb2S3 (Pnma)", "note": "It is (+1/−1) in each method.", "r²SCAN+rVV10": 1.39, "HSE06": 1.44, "DD-RSH-CAM": 1.42}], "agreement": {"margin": 0.05, "all methods": {"on_each_member's_sign": {"agree": 6, "disagree": 0, "too_close_to_tell": 5}, "on_each_pair's_order": {"agree": 35, "disagree": 0, "too_close_to_tell": 20}}, "DD-RSH-CAM against HSE06": {"on_each_member's_sign": {"agree": 6, "disagree": 0, "too_close_to_tell": 5}, "on_each_pair's_order": {"agree": 37, "disagree": 0, "too_close_to_tell": 18}, "mean_difference": -0.00364, "mean_absolute_difference_as_percent_of_the_mean_size": 13.7, "mean_absolute_difference_in_changes_between_members_as_percent_of_their_mean_size": 16.5}, "r²SCAN+rVV10 against HSE06": {"on_each_member's_sign": {"agree": 6, "disagree": 0, "too_close_to_tell": 4}, "on_each_pair's_order": {"agree": 30, "disagree": 0, "too_close_to_tell": 15}, "mean_difference": -0.042, "mean_absolute_difference_as_percent_of_the_mean_size": 13.0, "mean_absolute_difference_in_changes_between_members_as_percent_of_their_mean_size": 10.9}}}, {"quantity": "formation energy from the elements at 0 K, with the Fermi level in mid-gap, in eV", "methods_and_checks": ["The guest comes from its element at 0 K, and any atom that it replaces returns to its own, so no compound limits their chemical potentials. The Fermi level is in the middle of HSE06's gap, and each method has its own lowest charge there. The elements have r²SCAN's structures and magnetic orders in each method, but for weak moments and moves worth under 0.05 eV, and any change that r²SCAN found in a larger supercell is added in each. Unless it's noted otherwise, the r²SCAN and rev-vdW-DF2 values are VASP's, shifted by our DFT code's difference from it on single points in r²SCAN. The HSE06 value comes from the same code and supercells as its levels, with no dispersion forces. The rev-vdW-DF2 value comes from single points in VASP on r²SCAN's structures and spins, at each charge within 0.5 eV of the lowest in r²SCAN. HSE06's and rev-vdW-DF2's formation energies haven't been checked against measurements."], "members": [{"member": "InSb (F-43m)", "r²SCAN+rVV10": 1.19, "HSE06": 1.21, "rev-vdW-DF2": 0.91}, {"member": "Sb2Te3 (R-3m)", "r²SCAN+rVV10": 0.61, "HSE06": 0.56, "rev-vdW-DF2": 0.46}, {"member": "BiSbTe3 (P2/m)", "r²SCAN+rVV10": 0.81, "HSE06": 0.75, "rev-vdW-DF2": 0.65}, {"member": "GaSb (F-43m)", "r²SCAN+rVV10": 0.52, "HSE06": 0.53, "rev-vdW-DF2": 0.24}, {"member": "GaAlSb2 (P-4m2)", "r²SCAN+rVV10": 0.8, "HSE06": 0.8, "rev-vdW-DF2": 0.5}, {"member": "Al2SbAs (P-4m2)", "r²SCAN+rVV10": 1.08, "HSE06": 1.05, "rev-vdW-DF2": 0.76}, {"member": "Sb2Se3 (Pnma)", "r²SCAN+rVV10": 0.36, "HSE06": 0.17, "rev-vdW-DF2": 0.47}, {"member": "Al4Sb3As (P-43m)", "r²SCAN+rVV10": 1.03, "HSE06": 1.01, "rev-vdW-DF2": 0.71}, {"member": "Al8SbAs7 (F-43m)", "r²SCAN": 1.04, "HSE06": 1.04, "rev-vdW-DF2": 0.72}, {"member": "AlSb (F-43m)", "r²SCAN+rVV10": 0.84, "HSE06": 0.81, "rev-vdW-DF2": 0.53}, {"member": "Sb2S3 (Pnma)", "r²SCAN+rVV10": -0.2, "HSE06": -0.41, "rev-vdW-DF2": -0.01}], "agreement": {"margin": 0.1, "all methods": {"on_each_member's_sign": {"agree": 10, "disagree": 0, "too_close_to_tell": 1}, "on_each_pair's_order": {"agree": 40, "disagree": 1, "too_close_to_tell": 14}}, "rev-vdW-DF2 against HSE06": {"on_each_member's_sign": {"agree": 10, "disagree": 0, "too_close_to_tell": 1}, "on_each_pair's_order": {"agree": 40, "disagree": 1, "too_close_to_tell": 14}, "mean_difference": -0.144, "mean_absolute_difference_as_percent_of_the_mean_size": 35.7, "mean_absolute_difference_in_changes_between_members_as_percent_of_their_mean_size": 49.7}, "r²SCAN+rVV10 against HSE06": {"on_each_member's_sign": {"agree": 10, "disagree": 0}, "on_each_pair's_order": {"agree": 40, "disagree": 0, "too_close_to_tell": 5}, "mean_difference": 0.056, "mean_absolute_difference_as_percent_of_the_mean_size": 8.5, "mean_absolute_difference_in_changes_between_members_as_percent_of_their_mean_size": 16.1}}}]}